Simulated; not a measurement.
{"formula": "YWB4", "space_group": "Pbam", "property": "vacancy", "of": {"defect": "B vacancy", "site": ["B", "4h", 0.1136, 0.5472, 0.5], "charge": 0}, "method": {"name": "r²SCAN supercell, relaxed in a fixed cell", "program": "dft", "known_error": "In 25 pure metals the vacancy's energy was 0.3 eV from the measured one on average and up to 1.1 eV off, and five vacancies other than O's in compounds with a gap were 0.2 to 1.1 eV too low; no alloy or metallic compound was checked, and of magnetic compounds only two oxides, whose O vacancies were 0.3 and 0.9 eV too high."}, "notes": ["It is in a supercell of 96 atoms that repeats every 9.4 Å.", "In the compound the chemical potential of B is at most its element's, and wherever it is lower, the vacancy costs less by as much.", "This functional tends to spread holes that may really be localised, with a distortion and a deep level, and no starting structure was made to localise a single one.", "Only the neutral defect was calculated, though in a crystal with a gap a charged one may cost less.", "An element's sites are numbered in the order in which the structure lists them.", "The values leave out spin–orbit coupling.", "The remaining notes are on the crystal's structure and ground state.", "In an intermetallic compound, boride, carbide or silicide of a transition metal, the gap in r²SCAN can be too wide as well as too narrow."], "values": {"formation_energy_with_its_atom_put_in_its_element_eV": 2.87, "the_same_with_no_atom_moved_eV": 3.83, "element_as": "α-rhombohedral B (space group R-3m)", "change_of_net_moment_muB": null}, "structure": {"cell": {"a": 6.03, "b": 11.653, "c": 3.62}, "sites": [["Y", "4g", 0.1272, 0.1494, 0], ["W", "4g", 0.1297, 0.4161, 0], ["B", "4h", 0.024, 0.693, 0.5], ["B", "4h", 0.1136, 0.5472, 0.5], ["B", "4h", 0.1341, 0.9681, 0.5], ["B", "4h", 0.214, 0.8139, 0.5]], "relaxed_in": "r²SCAN", "starting_structure": "a calculated one from the Materials Project"}, "ground_state": {"method": "r²SCAN", "program": "dft", "energy_above_hull_meV_per_atom": 0, "magnetic_order": "none"}, "notes_on_the_results": {"notes": ["Of the sites that DFT relaxed, the cheapest is B2.", "Relaxing moves the nearest atoms: 3 B by 0.13 Å outwards on average.", "It has no moment in this cell, where both spins share an odd number of electrons equally, though a lone vacancy would have at least one unpaired. The crystal's gap in r²SCAN is 0.29 eV, and the vacancy leaves 1.0 holes in the valence band or near it.", "A learned potential (PET-OMat) gave DFT its first guesses, and found no other low minimum by pushing the atoms around this vacancy. Also relaxed: B4, 0.06 eV higher (its largest move is B's 0.20 Å); B1, 0.97 eV higher (its largest move is B's 0.31 Å); B3, 0.98 eV higher (its largest move is B's 0.21 Å)."]}, "run_times": {"this_property": ["The learned potential PET-OMat, relaxations of a supercell with a vacancy (95 atoms, 4 defect positions): 45 s on 16 vCPUs (AMD EPYC).", "r²SCAN relaxation in a fixed cell, 10 runs (8 k-points): from 23 s (95 atoms, 8 steps) to 50 s (95 atoms, spin-polarised, 5 steps) on 16 vCPUs (AMD EPYC), summing to 6.0 min.", "r²SCAN single point, 16 runs (95 atoms): from 22 s (8 k-points) to 2.0 min (36 k-points, spin-polarised) on 16 vCPUs (AMD EPYC), summing to 12 min.", "r²SCAN single point, 2 runs (24 atoms): 13 s (32 k-points) and 22 s (144 k-points) on 4 vCPUs (AMD EPYC).", "Together these used 5.1 vCPU-hours.", "Its runs, timed or not, include those on the perfect crystal, but not any shared ones behind its element's energy."]}}